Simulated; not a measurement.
{"formula": "V6PtAl5", "space_group": "Immm", "property": "magnetic ordering temperature, exchange couplings and magnons", "method": {"name": "r²SCAN linear response, with a classical Monte Carlo", "program": "The DFT code and UppASD 6.0.2"}, "notes": ["The spins are turned slightly, with all the electrons free to relax, and the energy is mapped on E = −Σ J e·e over pairs of unit vectors, so a positive J favours parallel spins.", "The Curie–Weiss temperature is much rougher than an ordering temperature, and can have the wrong sign where couplings compete.", "A coupling's neighbours are the number of such pairs that an atom of its first site has, on average.", "An element's sites are numbered as they come in the structure.", "The values leave out spin–orbit coupling.", "The remaining notes are on the crystal's structure and ground state.", "r²SCAN can give a metal moments that are too large, or that the real one lacks, and can choose the wrong order.", "r²SCAN's large moments on V made several metals' volumes over 5% too large in our tests."], "caution": "Some of these results are doubtful; see the notes after them.", "structure": {"cell": {"a": 3.986, "b": 8.19, "c": 10.658}, "sites": [["V", "4g", 0, 0.2696, 0], ["V", "8l", 0, 0.2399, 0.3307], ["Pt", "2b", 0, 0.5, 0.5], ["Al", "2c", 0.5, 0.5, 0], ["Al", "4i", 0, 0, 0.1473], ["Al", "4j", 0.5, 0, 0.3229]], "relaxed_in": "r²SCAN", "starting_structure": "a calculated one from the Alexandria database"}, "values": {"neel_temperature_K": 1570, "mean_field_temperature_K": 2090, "curie_weiss_temperature_K": -1660, "model_keeps_the_order": true, "magnon_bandwidth_meV": 695, "fastest_magnon_speed_km_per_s": 200, "slowest_magnon_speed_km_per_s": 150, "mean_spins_with_what_they_induce_μB": {"V1": 1.83, "V2": 1.72}, "chief_couplings": [{"pair": "V2–V2", "distance_Å": 2.64, "neighbours": 2, "spins": "opposed", "J_meV": -117.8}, {"pair": "V2–V2", "distance_Å": 3.61, "neighbours": 1, "spins": "parallel", "J_meV": -9.5}, {"pair": "V2–V2", "distance_Å": 3.93, "neighbours": 1, "spins": "opposed", "J_meV": -25.0}, {"pair": "V2–V2", "distance_Å": 3.99, "neighbours": 2, "spins": "parallel", "J_meV": -13.0}, {"pair": "V2–V2", "distance_Å": 4.87, "neighbours": 4, "spins": "parallel", "J_meV": 11.4}, {"pair": "V1–V2", "distance_Å": 2.69, "neighbours": 4, "spins": "opposed", "J_meV": -90.3}, {"pair": "V1–V2", "distance_Å": 3.53, "neighbours": 2, "spins": "parallel", "J_meV": -17.8}, {"pair": "V1–V2", "distance_Å": 4.7, "neighbours": 4, "spins": "parallel", "J_meV": 14.2}, {"pair": "V1–V2", "distance_Å": 5.33, "neighbours": 4, "spins": "parallel", "J_meV": 17.7}, {"pair": "V1–V1", "distance_Å": 3.77, "neighbours": 1, "spins": "opposed", "J_meV": -37.3}]}, "ground_state": {"method": "r²SCAN", "program": "dft", "energy_above_hull_meV_per_atom": null, "magnetic_order": "antiferromagnetic"}, "notes_on_the_results": {"notes": ["The state that began with all its spins parallel has lost its moments, and lies 135 meV per spin above this order in r²SCAN, which is far less than parallel spins do in the model. So its spins don't follow the model, and none of these values can be relied on.", "In this calculation it is a metal.", "All of one atom's couplings add up to: V1 +511, V2 +553 meV. In such a sum each counts as positive where it favours this order. The model fades them out between 12 and 24 Å, and each sum is of the faded ones, though the chief couplings are given whole. In the model, parallel spins lie 485 meV per spin above this order, with the structure held.", "In the model this order is stable against every small turn, so no spiral, canting or other order lies lower.", "The magnons are from linear spin-wave theory without anisotropy. The higher magnons would be broadened by the electrons' spin flips.", "The response is on a k-mesh of 648 points, with a smearing of 0.1 eV.", "A metal's distant couplings converge slowly. In our test on 142 metals of up to 16 atoms, by the force theorem, a k-mesh 1.5 times as fine, with the couplings faded out by 36 Å, changed the mean-field temperature by a median 1%. It changed those stiffnesses and magnon speeds that we would give as values by a median 3%, and one in ten by over 14%, and it reversed the order's stability against small turns in 9 of the metals.", "The remaining notes are on the crystal's structure and ground state.", "The energy above the hull isn't given, since it didn't pass our checks."]}, "run_times": {"this_property": ["r²SCAN single point (12 atoms, 96 k-points, spin-polarised, light settings): 12 s on 4 vCPUs (Intel Xeon).", "r²SCAN single point with exchange couplings (12 atoms, 648 k-points, spin-polarised): 10 min on 16 vCPUs (Intel Xeon).", "UppASD, classical Heisenberg Monte Carlo temperature scan with the model's ground state and spin waves (6 spins and 5,914 couplings per cell, supercells of some thousands of spins): 7.3 min on 4 vCPUs (AMD EPYC).", "Together these used 3.2 vCPU-hours."]}}